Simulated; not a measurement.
{"material": "amorphous Ca₀.₅Sn₀.₅O₁.₀₉N₀.₂₇ on GaN", "family": "amorphous insulators on GaN and silicon carbide", "design": {"channel": "GaN", "host": "Ca", "guest": "Sn", "share": 0.5, "nitrogen": 0.2}, "what": "one cell of amorphous Ca₀.₅Sn₀.₅O₁.₀₉N₀.₂₇", "formula": "Ca24Sn24N14O51", "method": "Quenched from the melt with the learned potential PET-MAD, which also gave the vibrations, and relaxed with its cell in r²SCAN (our DFT code). The gap with vibrations is from one snapshot, so its difference from the gap at rest is noisy. A gap is at Γ. It passes over one filled level for every 20 anions, and up to as many empty ones that are spread over fewer than ten atoms. The optical permittivity is from r²SCAN in VASP.", "check_against_measurements": {"summary": "Barriers for holes were compared with 18 photoemission values from three groups, mostly of simple oxides on GaN. A change of insulator within one group's values was 0.63 eV off, against 1.03 eV for predicting no change, but among the metal oxides alone it was hardly better than predicting no change. Barriers for electrons failed the same check (1.6 eV off, no better than no change), and oxynitrides, the interface's own dipole and the other properties are unchecked.", "properties": {"barrier for holes": {"bar": "missed, with an error in a change of 0.63 eV, where 0.5 was allowed and predicting no change gives 1.03", "least_change_taken_as_resolved": "0.65 eV"}}, "failed": {"barrier for electrons": "an error in a change of 1.63 eV, against a bar of 0.50 and 1.60 for predicting no change"}}, "caveats": ["By our own rule, a cell is partly crystallised if its cations' strongest Bragg peak is over half a perfect crystal's. Glassy ones have 0.15 to 0.4 of it, and some lie between.", "The hybrid's gaps of these glasses can miss those of real films by about 2 eV either way. Silica's is 9.9 eV against a measured 8.9 (Afanas'ev and Stesmans, 2000), and MgO's barriers on GaN are 2.3 eV for holes and 0.1 for electrons, against a measured 1.2 and 2.8 (Supardan and colleagues, 2019)."], "caution": "Some of these results are doubtful; see the notes after them.", "quench_ps": 13.8, "partly_crystallised": false, "density_g_cm3": 4.716, "optical_permittivity_zz": 15.669, "gap_ev": {"r2scan": 2.437, "hse06": 3.149, "dielectric_dependent_pbe0": 2.563, "dielectric_dependent_pbe0_with_vibrations": 2.547}, "cations": {"Ca": {"anions_around": 5.792, "median_bond_angstrom": 2.398}, "Sn": {"anions_around": 4.833, "median_bond_angstrom": 2.067}}, "largest_force_left_ev_angstrom": 0.049, "structure_from_learned_potential": {"lattice_angstrom": [[11.935, 0.0, 0.0], [0.0, 11.935, 0.0], [0.0, 0.0, 11.935]], "sites_fractional": [["O", 0.3986, 0.6882, 0.5838], ["O", 0.8053, 0.18, 0.18], ["O", 0.9227, 0.0235, 0.9654], ["Ca", 0.045, 0.7007, 0.7571], ["O", 0.5068, 0.8496, 0.1004], ["Sn", 0.8927, 0.3112, 0.1229], ["Ca", 0.4757, 0.6288, 0.7488], ["O", 0.7263, 0.7617, 0.2203], ["Sn", 0.1111, 0.2747, 0.3643], ["Sn", 0.5753, 0.9425, 0.847], ["Sn", 0.6921, 0.4432, 0.9851], ["O", 0.1752, 0.3975, 0.9975], ["N", 0.1413, 0.5527, 0.8249], ["N", 0.9825, 0.3702, 0.2657], ["O", 0.3592, 0.0288, 0.2426], ["Sn", 0.1409, 0.7989, 0.1464], ["Ca", 0.3309, 0.9948, 0.0595], ["Sn", 0.9598, 0.6212, 0.4943], ["O", 0.7896, 0.2401, 0.4305], ["Sn", 0.565, 0.5512, 0.2068], ["O", 0.3757, 0.9295, 0.453], ["Ca", 0.3034, 0.5095, 0.2189], ["Ca", 0.3346, 0.1628, 0.8276], ["Ca", 0.3847, 0.8113, 0.2683], ["O", 0.0233, 0.2138, 0.0647], ["N", 0.2138, 0.311, 0.7451], ["O", 0.8402, 0.5055, 0.5387], ["O", 0.0582, 0.1221, 0.3201], ["Ca", 0.7183, 0.7292, 0.4011], ["O", 0.4191, 0.4609, 0.7934], ["N", 0.1904, 0.0332, 0.8526], ["O", 0.1064, 0.617, 0.5644], ["Ca", 0.7236, 0.6895, 0.8956], ["O", 0.3707, 0.4166, 0.5206], ["N", 0.8503, 0.6807, 0.7338], ["O", 0.6232, 0.0565, 0.4631], ["Sn", 0.7365, 0.5848, 0.6573], ["O", 0.6671, 0.737, 0.5923], ["Ca", 0.2345, 0.7586, 0.5124], ["N", 0.2115, 0.0514, 0.7273], ["O", 0.9732, 0.834, 0.179], ["Ca", 0.402, 0.4065, 0.9704], ["N", 0.5961, 0.0784, 0.2271], ["O", 0.0706, 0.951, 0.4946], ["O", 0.6979, 0.5075, 0.8275], ["Sn", 0.3813, 0.253, 0.5248], ["Ca", 0.5736, 0.3602, 0.7464], ["Ca", 0.9676, 0.0497, 0.1713], ["Ca", 0.8681, 0.3244, 0.6106], ["N", 0.1414, 0.621, 0.1379], ["O", 0.6485, 0.5509, 0.3523], ["O", 0.8504, 0.7765, 0.9935], ["Sn", 0.6414, 0.9066, 0.1837], ["O", 0.1326, 0.9653, 0.0853], ["Ca", 0.6528, 0.1841, 0.0501], ["Sn", 0.0177, 0.5295, 0.2126], ["O", 0.4778, 0.409, 0.1858], ["N", 0.2262, 0.1894, 0.4927], ["Sn", 0.8629, 0.71, 0.1452], ["Sn", 0.1794, 0.264, 0.0966], ["O", 0.351, 0.5708, 0.0453], ["O", 0.1762, 0.8177, 0.6768], ["Sn", 0.066, 0.9398, 0.9257], ["Sn", 0.7308, 0.1218, 0.3287], ["Ca", 0.5123, 0.8416, 0.5476], ["Ca", 0.4136, 0.2344, 0.2167], ["O", 0.3332, 0.7083, 0.8779], ["O", 0.4596, 0.1965, 0.3915], ["O", 0.5508, 0.9706, 0.6844], ["O", 0.9928, 0.1146, 0.6639], ["O", 0.0242, 0.2897, 0.5125], ["Sn", 0.8132, 0.8385, 0.6702], ["O", 0.1037, 0.7748, 0.9553], ["Ca", 0.9328, 0.0957, 0.479], ["O", 0.7343, 0.8753, 0.8283], ["Sn", 0.6431, 0.1003, 0.6226], ["O", 0.7271, 0.2222, 0.6973], ["O", 0.4341, 0.6269, 0.2897], ["Sn", 0.4483, 0.7138, 0.0092], ["O", 0.7856, 0.9937, 0.6144], ["O", 0.8024, 0.2971, 0.9773], ["O", 0.9582, 0.3304, 0.7789], ["Sn", 0.7833, 0.934, 0.9905], ["Sn", 0.205, 0.6216, 0.9658], ["O", 0.1813, 0.8241, 0.3116], ["N", 0.788, 0.462, 0.1382], ["Ca", 0.272, 0.4875, 0.6724], ["N", 0.929, 0.6282, 0.3263], ["Sn", 0.0844, 0.9586, 0.6575], ["O", 0.3042, 0.7974, 0.0927], ["O", 0.8452, 0.9985, 0.3339], ["O", 0.5737, 0.3281, 0.9523], ["O", 0.6006, 0.5038, 0.6201], ["O", 0.9702, 0.8902, 0.7611], ["Ca", 0.3106, 0.879, 0.7903], ["Ca", 0.7966, 0.4299, 0.3542], ["Sn", 0.1325, 0.2099, 0.6381], ["Ca", 0.9776, 0.8531, 0.3665], ["O", 0.8832, 0.7744, 0.5121], ["Ca", 0.214, 0.017, 0.3764], ["O", 0.49, 0.2043, 0.6477], ["N", 0.8808, 0.5426, 0.096], ["Sn", 0.0982, 0.3913, 0.8427], ["O", 0.3247, 0.2046, 0.0322], ["O", 0.4281, 0.9999, 0.8927], ["O", 0.6763, 0.0624, 0.9149], ["Sn", 0.4837, 0.0287, 0.3605], ["Ca", 0.8649, 0.172, 0.8339], ["O", 0.5412, 0.7748, 0.8674], ["N", 0.5957, 0.6005, 0.0434], ["Ca", 0.4877, 0.5511, 0.4728], ["N", 0.2336, 0.3185, 0.2487], ["O", 0.5658, 0.8664, 0.3384]]}, "structure_after_r2scan": {"lattice_angstrom": [[12.027, 0.254, -0.056], [0.254, 11.922, 0.059], [-0.056, 0.059, 11.849]], "sites_fractional": [["O", 0.4019, 0.6894, 0.5822], ["O", 0.8009, 0.1875, 0.1813], ["O", 0.9142, 0.0255, 0.9697], ["Ca", 0.0437, 0.7033, 0.7551], ["O", 0.5055, 0.8502, 0.1019], ["Sn", 0.8922, 0.3101, 0.1166], ["Ca", 0.4792, 0.6245, 0.7502], ["O", 0.7365, 0.7736, 0.2277], ["Sn", 0.1159, 0.2801, 0.3616], ["Sn", 0.568, 0.9357, 0.8469], ["Sn", 0.6846, 0.4443, 0.9848], ["O", 0.1691, 0.3934, 0.996], ["N", 0.1457, 0.5551, 0.8234], ["N", 0.9832, 0.3674, 0.2614], ["O", 0.3621, 0.0276, 0.2426], ["Sn", 0.1444, 0.7984, 0.1509], ["Ca", 0.3296, 0.9918, 0.0591], ["Sn", 0.9678, 0.6107, 0.491], ["O", 0.7891, 0.2432, 0.4285], ["Sn", 0.563, 0.546, 0.2101], ["O", 0.379, 0.9348, 0.4564], ["Ca", 0.3058, 0.5067, 0.2201], ["Ca", 0.3282, 0.1563, 0.8265], ["Ca", 0.3889, 0.8123, 0.2724], ["O", 0.0225, 0.2103, 0.0576], ["N", 0.2113, 0.3129, 0.7422], ["O", 0.8429, 0.5064, 0.5395], ["O", 0.065, 0.1284, 0.315], ["Ca", 0.7224, 0.7201, 0.4043], ["O", 0.4168, 0.4601, 0.7856], ["N", 0.18, 0.0353, 0.8537], ["O", 0.1135, 0.6124, 0.5642], ["Ca", 0.7329, 0.6868, 0.9067], ["O", 0.369, 0.4171, 0.5156], ["N", 0.8509, 0.6767, 0.7428], ["O", 0.6268, 0.063, 0.4629], ["Sn", 0.7409, 0.5826, 0.6631], ["O", 0.6739, 0.7385, 0.5943], ["Ca", 0.2337, 0.7572, 0.5119], ["N", 0.2007, 0.0501, 0.7291], ["O", 0.9792, 0.8388, 0.1854], ["Ca", 0.3901, 0.4009, 0.9592], ["N", 0.597, 0.0776, 0.2272], ["O", 0.0707, 0.9573, 0.4919], ["O", 0.692, 0.5133, 0.8292], ["Sn", 0.379, 0.2531, 0.5258], ["Ca", 0.5739, 0.3584, 0.7436], ["Ca", 0.969, 0.0517, 0.1721], ["Ca", 0.865, 0.32, 0.6089], ["N", 0.1405, 0.6218, 0.1356], ["O", 0.6516, 0.5485, 0.3534], ["O", 0.8568, 0.7817, 0.0], ["Sn", 0.6375, 0.9078, 0.1835], ["O", 0.1323, 0.9645, 0.0863], ["Ca", 0.6503, 0.1877, 0.0484], ["Sn", 0.0228, 0.5234, 0.2072], ["O", 0.4839, 0.4031, 0.1922], ["N", 0.2268, 0.1904, 0.4938], ["Sn", 0.8729, 0.7142, 0.1543], ["Sn", 0.1773, 0.2567, 0.0928], ["O", 0.3518, 0.5645, 0.0442], ["O", 0.1687, 0.8182, 0.6735], ["Sn", 0.0608, 0.9419, 0.9271], ["Sn", 0.7293, 0.1243, 0.3294], ["Ca", 0.5126, 0.8392, 0.551], ["Ca", 0.414, 0.2315, 0.2117], ["O", 0.3348, 0.7064, 0.8783], ["O", 0.4547, 0.1964, 0.3905], ["O", 0.5528, 0.9704, 0.683], ["O", 0.9861, 0.1239, 0.6581], ["O", 0.0235, 0.2957, 0.5092], ["Sn", 0.8106, 0.8331, 0.6734], ["O", 0.1079, 0.7777, 0.9527], ["Ca", 0.9427, 0.1099, 0.4657], ["O", 0.7312, 0.8721, 0.8332], ["Sn", 0.6457, 0.0982, 0.6265], ["O", 0.7267, 0.2214, 0.6988], ["O", 0.433, 0.6242, 0.2919], ["Sn", 0.4479, 0.7113, 0.0111], ["O", 0.7859, 0.9896, 0.6194], ["O", 0.7937, 0.2943, 0.9738], ["O", 0.9576, 0.3367, 0.7792], ["Sn", 0.7792, 0.9362, 0.9891], ["Sn", 0.2067, 0.6233, 0.9646], ["O", 0.1894, 0.8233, 0.3161], ["N", 0.7959, 0.4664, 0.1278], ["Ca", 0.268, 0.4898, 0.6667], ["N", 0.9317, 0.6264, 0.3217], ["Sn", 0.0743, 0.9626, 0.6572], ["O", 0.3076, 0.7945, 0.0966], ["O", 0.8523, 0.0058, 0.3341], ["O", 0.5679, 0.3334, 0.9505], ["O", 0.6055, 0.5067, 0.6215], ["O", 0.9682, 0.8951, 0.7669], ["Ca", 0.2992, 0.8754, 0.7912], ["Ca", 0.8036, 0.427, 0.3524], ["Sn", 0.1299, 0.2123, 0.6375], ["Ca", 0.9741, 0.8553, 0.3741], ["O", 0.8906, 0.7661, 0.5173], ["Ca", 0.2171, 0.0179, 0.3772], ["O", 0.4915, 0.2047, 0.6483], ["N", 0.8815, 0.5474, 0.09], ["Sn", 0.0962, 0.397, 0.84], ["O", 0.3264, 0.2006, 0.0264], ["O", 0.4176, 0.9896, 0.8875], ["O", 0.6574, 0.0579, 0.9185], ["Sn", 0.486, 0.0291, 0.3634], ["Ca", 0.872, 0.1782, 0.8343], ["O", 0.5435, 0.7684, 0.8698], ["N", 0.5935, 0.601, 0.0488], ["Ca", 0.489, 0.5467, 0.4745], ["N", 0.2338, 0.3184, 0.2418], ["O", 0.5667, 0.8655, 0.3422]]}, "notes_on_the_results": {"known_limit": "Against 12 measured cases on GaN and SiC, ten of this method's conduction edges were within about 0.8 eV, as often high as low. MgO's was about 3 eV too low, and that of an oxide of Al and Ti 1.5 eV too high. So a change in the barrier for electrons between insulators was no better than predicting none. "}, "run_times": ["r²SCAN and HSE06 on the channel's crystal in our DFT code (4 atoms): 11 s on 16 vCPUs (Intel Xeon).", "melt, quench and vibrations of the glass with PET-MAD, 6 runs (113 atoms): 932 to 2,906 s each on 4 vCPUs (AMD EPYC, Intel Xeon).", "r²SCAN relaxation of the glass in our DFT code, 5 runs (113 atoms): 173 to 2,015 s each on 16 vCPUs (Intel Xeon).", "levels of the glass in our DFT code, once with HSE06 and twice with dielectric-dependent PBE0, 4 runs (113 atoms): 506 to 1,066 s each on 16 vCPUs (Intel Xeon).", "r²SCAN relaxation of the glass in our DFT code, with no result: 628 s on 16 vCPUs (Intel Xeon).", "melt and quench of the insulator on the channel with PET-MAD, 10 runs (299 atoms): 781 to 2,345 s each on 16 vCPUs (AMD EPYC, Intel Xeon).", "r²SCAN relaxation of the stack in our DFT code, 10 runs (389 atoms): 481 to 2,051 s each on 16 vCPUs (Intel Xeon)."]}